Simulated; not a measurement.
{"formula": "Gd4OsBr4", "space_group": "C2/c", "property": "electric field gradients and quadrupole couplings", "method": {"name": "r²SCAN+rVV10", "program": "dft", "known_error": "These runs use the DFT code's usual PAW data, as the ground state did."}, "notes": ["The gradients are for atoms at rest. Vzz is the tensor's principal value of largest size. A coupling is the size of eQVzz/h, for the isotope's tabulated quadrupole moment Q (Stone, IAEA, INDC(NDS)-0833, 2021). A site's number counts its element's sites in the structure's order.", "Spin–orbit coupling is left out, which can move the gradients at and beside Gd and Os. In our tests it moved some heavy elements' by next to nothing, and Bi's in Bi₂Se₃ by over half.", "The gradient at Gd1 and Gd2 is less sure than the known error says: in our tests on three metals, Gd's was 0.4 to 1.6 times the measured one.", "We haven't compared a gradient at Os with measurement, so the known error doesn't cover it.", "The gradients are those of the magnetic state, whose order, uneven filling of the orbitals or slight distortion can give a site a gradient or an asymmetry that the structure's symmetry forbids. Where it makes a site's atoms differ, the largest is given. An NQR line leaves out the hyperfine field of that order, which would split it.", "The remaining notes are on the crystal's structure and ground state.", "r²SCAN+rVV10 can choose the wrong magnetic order, or give one to a crystal that really has none."], "caution": "Some of these results are doubtful; see the notes after them.", "values": {"sites": {"Gd1": {"Vzz_1e21_V_per_m2": 10.4, "asymmetry": 0.9, "isotope": "155Gd", "quadrupole_coupling_size_MHz": 320, "highest_NQR_line_MHz": 180}, "Gd2": {"Vzz_1e21_V_per_m2": 9.25, "asymmetry": 0.95, "isotope": "155Gd", "quadrupole_coupling_size_MHz": 284, "highest_NQR_line_MHz": 162}, "Os": {"Vzz_1e21_V_per_m2": 13.5, "asymmetry": 0.12, "Vzz_axis": "at 51° to its shortest bond (to Gd)", "isotope": "189Os", "quadrupole_coupling_size_MHz": 281, "highest_NQR_line_MHz": 141}, "Br1": {"Vzz_1e21_V_per_m2": 8.02, "asymmetry": 0.51, "isotope": "79Br", "quadrupole_coupling_size_MHz": 59.9, "highest_NQR_line_MHz": 31.2}, "Br2": {"Vzz_1e21_V_per_m2": 7.14, "asymmetry": 0.58, "isotope": "79Br", "quadrupole_coupling_size_MHz": 53.3, "highest_NQR_line_MHz": 28.1}}}, "structure": {"cell": {"a": 12.713, "b": 12.593, "c": 6.531, "beta": 91}, "sites": [["Gd", "8f", 0.0779, 0.1757, 0.4917], ["Gd", "8f", 0.1741, 0.078, 0.008], ["Os", "4e", 0, 0.9962, 0.25], ["Br", "8f", 0.1153, 0.3033, 0.0801], ["Br", "8f", 0.1965, 0.3893, 0.5828]], "relaxed_in": "r²SCAN+rVV10", "starting_structure": "a guess, made by putting other elements into another crystal's structure, and relaxing or resizing it with learned potentials"}, "ground_state": {"method": "r²SCAN+rVV10", "program": "dft", "energy_above_hull_meV_per_atom": 0, "magnetic_order": "antiferromagnetic"}, "notes_on_the_results": {"notes": ["By Löwdin's projections in the DFT code, Os's d orbitals hold 6.93 electrons, and dxy + dx²−y² − (dxz + dyz)/2 − dz² is +0.02, with z along the axis of Vzz. These counts move charge from anions to cations, so they compare only between sites with like neighbours, and to about 0.03 electron. A positive imbalance makes Vzz more positive, but uneven p orbitals, which aren't counted, often outweigh it.", "Where the asymmetry is near 1, Vzz's sign and axis say little.", "The remaining notes are on the crystal's structure and ground state.", "In r²SCAN+rVV10, a gap as narrow as this crystal's is often half the real one, or less."]}, "run_times": {"this_property": ["r²SCAN+rVV10 single point with electric field gradients (18 atoms, 72 k-points, spin-polarised): 1.7 min on 16 vCPUs (Intel Xeon).", "r²SCAN+rVV10 single point (18 atoms, 72 k-points, spin-polarised): 4.1 min on 16 vCPUs (Intel Xeon).", "Together these used 93 vCPU-minutes."]}}